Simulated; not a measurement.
{"formula": "RaSrPo2", "space_group": "R-3m", "property": "refractive index and optical absorption", "method": {"name": "r²SCAN+rVV10 by independent particles, moved to HSE06's gap, without excitons, local fields, phonons or spin–orbit coupling", "program": "dft", "known_error": "In our tests on 54 crystals with direct gaps over 1.2 eV, it missed the refractive index measured below the gap by 3% on average, while Abbe numbers were about a quarter too high, and absorption near the edge was often only half the measured."}, "notes": ["The onsets share the error of HSE06's gap. We have no test against measurement on compounds of Po or At, and in our tests on 56 of Tl, Pb or Bi, HSE06 without spin–orbit coupling missed the measured gap by 0.5 eV on average, and was usually too wide.", "The remaining notes are on the crystal's structure and ground state.", "Nearly all the compounds of Po and Ra from which the hull is built are copies of like elements' compounds, so a missing competing phase is likelier than usual.", "Without spin–orbit coupling, the gap in r²SCAN+rVV10 of a compound of Pb, Bi or Po can be far wider than the real one, as it is in PbTe and Bi₂Te₃.", "With spin–orbit coupling a gap in r²SCAN+rVV10 is usually too narrow, so it needn't be nearer the real one than the gap without."], "caution": "Some of these results are doubtful; see the notes after them.", "structure": {"cell": {"a": 5.001, "c": 24.578}, "sites": [["Ra", "3a", 0, 0, 0], ["Sr", "3b", 0, 0, 0.5], ["Po", "6c", 0, 0, 0.2434]], "relaxed_in": "r²SCAN+rVV10", "starting_structure": "a guess, made by putting other elements into another crystal's structure, with its cell estimated from like compounds, by learned potentials and a fit to DFT's volumes"}, "values": {"refractive_index_at_long_wavelengths": 2.51, "electronic_permittivity": 6.31, "refractive_index_at_589_nm": 2.87, "refractive_index_at_589_nm_by_polarisation": {"across c": 2.85, "along c": 2.9}, "birefringence_at_long_wavelengths": 0.016, "birefringence_at_589_nm": 0.047, "abbe_number": null, "onset_of_direct_absorption_at_1_per_μm_eV": 2.29, "onset_above_band_gap_eV": 0.09, "onset_of_direct_absorption_at_10_per_μm_eV": 2.64, "direct_absorption_at_589_nm_per_μm": 0, "efficiency_of_an_ideal_solar_cell_0.5_μm_thick_by_direct_absorption_percent": 15.8}, "ground_state": {"method": "r²SCAN+rVV10", "program": "dft", "energy_above_hull_meV_per_atom": 13, "magnetic_order": "none"}, "notes_on_the_results": {"notes": ["Every transition is moved up by 0.10 eV, which makes the least direct gap 2.21 eV, as in HSE06. That is also its band gap, to within 0.02 eV.", "The transition across r²SCAN+rVV10's least direct gap, at Γ, is allowed: its Kane energy 2|p|²/m is 4.41 eV, as a mean over polarisations (0.00 across c and 13 along c). Another strong transition lies only 0.04 eV higher, and isn't counted.", "The polarisations' onsets lie close together: their spread, from where one reaches 1 per μm to where all do, is 0.04 eV.", "Up to 9 eV, the mean ε₂, smoothed by 0.1 eV, has peaks of 7.2 at 3.6 eV and 9.7 at 5.0 eV.", "The mean index rises by 0.5295 from 656 to 486 nm, for an Abbe number of 3.5, which doesn't count, since the crystal absorbs at or near those wavelengths.", "Sunlight (AM1.5G) offers 10.7 mA/cm² above the band gap of 2.20 eV, of which a film 500 nm thick on a mirror, with no reflection at its front, absorbs 9.1. With only the radiative loss of a perfect absorber with that gap, a film's efficiency would be 15.8%.", "Spin–orbit coupling, which is left out, narrows the least direct gap by 0.80 eV, and may move the onsets by as much. The absorption at 589 nm could then be much stronger. A solar cell's efficiency could be far from this one."]}, "run_times": {"this_property": ["HSE06 single point (4 atoms, 64 k-points): 11 s on 16 vCPUs (Intel Xeon).", "r²SCAN+rVV10 single point with independent-particle optics, 2 runs (4 atoms, 108 k-points): 28 s (1 k-point for the optics, 20 empty bands) and 5.8 min (40 empty bands, k·p interpolation between the k-points) on 4 vCPUs (Intel Xeon).", "Together these used 28 vCPU-minutes."]}}